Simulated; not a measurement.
{"formula": "YZnPO", "space_group": "P4/nmm", "property": "band gap", "method": {"name": "HSE06, without phonons or spin–orbit coupling, but for the values that name the coupling", "program": "dft", "known_error": "In our tests on 150 semiconductors to which it gave 1 to 4 eV, HSE06 missed the measured gap by 0.3 eV on average, and was up to about 1 eV too narrow in ionic ones."}, "values": {"band_gap_eV": 2.03, "gap_type": "direct", "valence_top_at": "Γ", "conduction_bottom_at": "Γ", "least_direct_gap_eV": 2.03, "band_gap_with_spin_orbit_eV": 2.01}, "structure": {"origin_choice": 2, "cell": {"a": 3.882, "c": 8.668}, "sites": [["Y", "2c", 0.25, 0.25, 0.3727], ["Zn", "2a", 0.75, 0.25, 0], ["P", "2c", 0.25, 0.25, 0.8266], ["O", "2b", 0.75, 0.25, 0.5]], "relaxed_in": "r²SCAN", "starting_structure": "a calculated one from the Alexandria database"}, "ground_state": {"method": "r²SCAN", "program": "dft", "energy_above_hull_meV_per_atom": 37, "band_gap_eV": 1.62, "magnetic_order": "none"}, "notes_on_the_results": {"notes": ["The gap with spin–orbit coupling is HSE06's, less the 0.02 eV that the coupling takes from the gap in r²SCAN on this structure.", "The remaining notes are on the crystal's structure and ground state.", "The crystal lies 37 meV per atom above another structure of this formula, one from the Materials Project in space group R-3m."]}, "run_times": {"this_property": ["HSE06 single point with band energies (8 atoms, 72 k-points, bands at 1 k-point): 9 s on 16 vCPUs (AMD EPYC).", "r²SCAN+SOC single point with band energies (8 atoms, 72 k-points, with a search for the band edges over many further k-points): 9 s on 16 vCPUs (AMD EPYC).", "Together these used 4.8 vCPU-minutes.", "Of these, the runs added for a study of the band edges with spin–orbit coupling (methods run: r²SCAN+SOC) used 2.4 vCPU-minutes.", "A calculation may also rest on runs that weren't added for it."]}}